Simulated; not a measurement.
{"formula": "Sc2PuS4", "space_group": "Cmcm", "property": "magnetic ground state among collinear orders", "method": {"name": "r²SCAN", "program": "dft", "known_error": "On compounds of Ce, Yb and the actinides in our tests, it told rightly whether a magnet has a net moment or is an antiferromagnet in 29 of 41, and gave moments to 30 of 43 that have no magnetic order."}, "notes": ["The moments are spins alone, and a site's is that within a sphere whose radius is about 0.4 of its atom's shortest bond.", "The values with spin–orbit coupling rest on a further run, with no atom moved and the spins started along c. All the others leave it out. A small change in an actinide's spin doesn't show that the coupling matters little.", "A partly filled 5f shell has several states in r²SCAN, and a calculation can end in one that is up to 0.1 eV per atom above the lowest, with another gap and another ranking of the magnetic orders. In our tests, r²SCAN's volumes for metals with moments on plutonium ran from 6% too small to 10% too large.", "The moments on plutonium are the spins alone, without the orbital moment, which opposes the spin and is usually as large or larger. The real moments on plutonium, and their order, may be quite different, and in many such metals they vanish. With five 5f electrons plutonium's real moment is about 1 μB at most, and with six it is zero, so a larger spin here doesn't mean a larger real moment.", "DFT can miss strong correlation in the 5f bands of plutonium, so the real states at the Fermi level may be quite different.", "r²SCAN can give a metal moments that are too large, or that the real one lacks, and can choose the wrong order."], "caution": "Some of these results are doubtful; see the notes after them.", "values": {"magnetic_order": "antiferromagnetic", "kind_of_order_is_decided_in_this_method": true, "net_moment_μB_per_formula_unit": 0.0, "site_moments_μB": {"Sc": [0.04, -0.04, 0.01, -0.01], "Pu": [5.0, -5.0]}, "with_spin_orbit": {"sizes_of_spin_moments_μB": {"Pu": 4.79}}, "without_it_on_the_same_k_points": {"sizes_of_spin_moments_μB": {"Pu": 5.0}}, "list_of_orders": [{"order": "the ground state's order (spins opposed in none of the Pu–Pu pairs at 3.74 Å, none at 6.41 Å and half at 6.95 Å)", "energy_meV_per_magnetic_atom": -5.2}, {"order": "spins opposed in none of the Pu–Pu pairs at 3.74 Å, all at 6.41 Å and half at 6.95 Å", "energy_meV_per_magnetic_atom": -4.0}, {"order": "spins opposed in half of the Pu–Pu pairs at 3.74 Å, 1/4 at 6.41 Å and all at 6.95 Å", "energy_meV_per_magnetic_atom": -0.8}, {"order": "parallel spins", "energy_meV_per_magnetic_atom": 0}]}, "structure": {"cell": {"a": 3.748, "b": 12.258, "c": 12.649}, "sites": [["Sc", "8f", 0, 0.3681, 0.065], ["Pu", "4c", 0, 0.1167, 0.25], ["S", "4a", 0, 0, 0], ["S", "4c", 0, 0.4461, 0.25], ["S", "8f", 0, 0.2699, 0.6154]], "relaxed_in": "r²SCAN", "starting_structure": "a calculated one from the Alexandria database"}, "ground_state": {"method": "r²SCAN", "program": "dft", "energy_above_hull_meV_per_atom": 2}, "notes_on_the_results": {"notes": ["By their coarse meshes of k-points, the list's energies can be several meV off.", "Spins are parallel out to 6.41 Å, and opposed in half of the Pu–Pu pairs at 6.94 Å and in half at 7.36 Å. The spins form (001) layers 6.3 Å apart, two up and two down. The pairs that S bridges at over 140° are Pu–S–Pu at 6.94 Å (180°), half opposed.", "This is the lowest state found from 12 collinear starts. The list's distances and energies, per Pu, are from rougher runs with fewer k-points, on the structure relaxed from parallel spins. With the two compared states relaxed and with the full k-points, this state lies 9.8 meV per Pu below parallel spins. The list leaves out further states, from +0.7 up.", "In its magnetic order, a distortion shifts atoms by up to 0.03 Å, which is averaged out in the structure that is given. Before that averaging, Pu has 8 S (6 at 2.81 to 2.90 and 2 at 3.43 to 3.51 Å)."]}}